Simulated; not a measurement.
{"formula": "Zr3RhPd2", "space_group": "Cmmm", "property": "Bader charges", "method": {"name": "r²SCAN, with Bader's analysis of the density", "program": "our DFT code", "known_error": "In our tests on over 100 crystals, our DFT code's and VASP's mean charges of an element differed by 0.01 e in the median, and by about 0.3 e at most, in perchlorates, where our DFT code's match a calculation with all the electrons."}, "notes": ["Sites are numbered by element in the order of the structure's list, and are given only where an element's atoms differ by 0.05 e or more.", "A Bader charge is not an oxidation state: in a salt it's usually smaller, and in an alloy it also counts how the atoms share the space.", "Our own script averages the atoms' charges, and gives any maximum of the density on a bond between two like atoms of a non-metal or metalloid to those atoms.", "Electrons between the atoms, as in an electride, count as an atom's unless the density has a maximum there."], "values": {"mean_charges_e": {"Zr": 1.51, "Rh": -1.79, "Pd": -1.37}, "charges_of_unlike_sites_e": {"Zr1": 1.4, "Zr2": 1.57}, "mean_basin_volumes_Å3": {"Zr": 14.4, "Rh": 23.1, "Pd": 21.8}}, "structure": {"cell": {"a": 4.679, "b": 14.587, "c": 3.215}, "sites": [["Zr", "2a", 0, 0, 0], ["Zr", "4i", 0, 0.343, 0], ["Rh", "2c", 0.5, 0, 0.5], ["Pd", "4j", 0, 0.1827, 0.5]], "relaxed_in": "r²SCAN", "starting_structure": "a calculated one from the Alexandria database"}, "ground_state": {"method": "r²SCAN", "program": "our DFT code", "energy_above_hull_meV_per_atom": 82, "magnetic_order": "none"}, "run_times": {"this_property": ["Our DFT code, r²SCAN single point with Bader charges (6 atoms, 864 k-points): 25 s on 4 vCPUs (AMD EPYC)."]}}